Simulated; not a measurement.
{"formula": "SrAs2O6", "space_group": "P-31m", "property": "point defect", "of": {"defect": "Cl on O's site"}, "method": {"name": "r²SCAN supercell at one k-point, searched from several starting structures in PBEsol, relaxed in VASP, given its energies by single points in our DFT code, corrected for its size, and set against HSE06's band edges", "program": "VASP 6.6.1 for the supercells' structures, with our DFT code for their energies, our DFT code for the band edges and the permittivity, and pydefect 0.10.1 for the correction", "known_error": "Twenty donors' levels were 0.15 eV from measured ones on average, but the seven deeper than 0.1 eV were 0.4 off and the worst 1.4; formation energies were 0.5 eV off for Schottky and Frenkel pairs, nearly all in halides, and a like calculation of neutral oxygen vacancies was 0.8 eV off. All those tests but the oxygen vacancies' had VASP's energies for the supercells, and not our DFT code's. The cells weren't relaxed again in our DFT code, which would usually change the energies only slightly. A capture's relaxation and emission peak are more sensitive to that."}, "notes": ["Charges from +1 to −3 were calculated, in a supercell of 72 atoms whose images lie 9.7 Å apart. There, at one mean-value k-point, away from Γ, VASP relaxed 17 defect structures with PBEsol, and then, with r²SCAN, the best at each charge that the defect held. A relaxation stops, often at its first step in the second functional, once it is predicted to gain under 4 meV more in the first or 8 meV in the second, and that gain is counted. One that runs out of steps may have up to 50 meV left. The size correction (after Kumagai and Oba) uses a static permittivity of 6.9 to 11.0 by axis.", "A charge more negative than −1 would be unusual for this defect, and isn't counted. Its last electrons may be trapped on the host's atoms beside it. Whether a charge more negative than −1 is stable isn't known, since that turns on an energy that this method can't give.", "The remaining notes are on the crystal's structure and ground state.", "The gap in r²SCAN is typically 20 to 30% too narrow, by our tests."], "caution": "Some of these results are doubtful; see the notes after them.", "structure": {"cell": {"a": 4.871, "c": 5.461}, "sites": [["Sr", "1a", 0, 0, 0], ["As", "2d", "1/3", "2/3", 0.5], ["O", "6k", 0.3829, 0, 0.31]], "relaxed_in": "r²SCAN", "starting_structure": "a calculated one from the Materials Project"}, "values": {"host_band_gap_eV": 5.59, "stable_charges": [1, -1], "further_charges_may_be_stable": true, "transition_levels": [{"charges": "+1/-1", "above_valence_band_eV": 4.38, "below_conduction_band_eV": 1.22}], "formation_energy_with_fermi_level_at_valence_band_top_eV": {"+1": -0.99, "0": 3.39, "-1": 7.76}, "formation_energy_with_fermi_level_in_mid_gap_eV": 1.81, "growth_for_these_energies": {"favours_the_defect": "most", "chemical_potentials_from_elements_at_0_K_eV": {"Cl": -1.2, "O": -1.58}, "in_equilibrium_with": ["Cl₂ gas at 1000 K and 1 bar", "solid As₂O₃ from the Materials Project", "solid Sr₂(AsO₄)Cl (structure by analogy)"]}, "capture_of_a_carrier": {"charge_before": -1, "captures": "hole", "zero_phonon_line_eV": 4.37, "relaxation_energy_eV": 1.47, "mean_phonon_energy_meV": 55, "huang_rhys_factor": 26.5, "classical_barrier_to_nonradiative_capture_eV": 1.43, "emission_peak_if_radiative_eV": 2.9, "emission_width_at_300_K_eV": 0.76}}, "ground_state": {"method": "r²SCAN", "program": "our DFT code", "energy_above_hull_meV_per_atom": 0, "magnetic_order": "none"}, "notes_on_the_results": {"notes": ["Aligned by the mean electrostatic potential, HSE06's valence-band top lies 0.84 eV below r²SCAN's, and its conduction-band bottom 0.38 eV above r²SCAN's, whose gap is 4.37 eV with the supercell's settings. Unless it is said below, a deep level stays put while those edges move, so its depth changes by that edge's shift.", "The formation energies and levels are from single points in our DFT code with r²SCAN, at the same k-point, on the structures that VASP relaxed: the perfect cell's and the defect's at charges of +1, 0, −1, −2 and −3. The elements' energies are our DFT code's too, as the chemical potentials are. The structures, the spins, the orbitals that decide which states count and the relaxation that follows a capture are VASP's. So are r²SCAN's own gap and band edges above, and the energy by which the perfect crystal traps a carrier, which therefore compares only roughly with the energies here.", "The level (+1/−1) takes more than one electron at once, but there the charge 0 lies 0.01 eV higher, so near that a negative U isn't shown.", "At a charge of +1, it has 2 As at 2.43 Å, 2 Sr at 2.70 to 3.13 Å and 5 O at 2.75 to 2.85 Å, where O had 2 As at 1.84 Å, 5 O at 2.37 to 2.63 Å and 1 Sr at 2.52 Å, and lies 0.7 Å off the site. At a charge of −1, it has 2 As at 2.57 to 2.78 Å, 4 O at 2.58 to 2.92 Å and 2 Sr at 2.67 to 2.94 Å, where O had 2 As at 1.84 Å, 1 Sr at 2.52 Å and 2 O at 2.63 Å, and lies 1.1 Å off the site. At a charge of −2, with one unpaired electron and 68% of the atoms' spin on one As and two O, it has 2 Sr at 2.63 to 2.82 Å, 6 O at 2.67 to 3.16 Å and 2 As at 2.87 Å, where O had 2 As at 1.84 Å, 1 Sr at 2.52 Å and 3 O at 2.63 Å, and lies 1.3 Å off the site. At a charge of −3, it has 2 Sr at 2.61 to 2.82 Å, 6 O at 2.65 to 3.14 Å and 2 As at 2.90 to 2.97 Å, where O had 2 As at 1.84 Å, 1 Sr at 2.52 Å and 3 O at 2.63 Å, and lies 1.3 Å off the site, and one O atom has moved 0.8 Å away from the defect's site.", "At a charge of −1 the defect can capture a hole from the valence-band top, which frees 4.37 eV. The atoms then move, and give 1.47 eV to phonons, so the emission peaks at 2.90 eV. Of that relaxation, 0.41 eV is the correction for the cell's size, mostly for the ions' polarisation beyond it. The motion and its forces are only those within the cell. By the forces that set off that motion, the phonons' mean energy is 55 meV, and so the Huang–Rhys factor is 27. That makes the band 0.67 eV wide at half its height in the cold, and 0.76 eV at 300 K. The two states' parabolas cross 1.4 eV up, which is the classical barrier to capture without light. Any error in HSE06's gap passes into these energies. This capture is at the level (0/−1), 4.37 eV above the valence-band top and 1.22 eV below the conduction-band bottom. That isn't among the levels above, since the state at a charge of 0 misses being stable by 0.01 eV where it comes nearest. In that state, with one unpaired electron and 50% of the atoms' spin on one As and one O, it has 2 As at 2.45 to 2.64 Å, 2 Sr at 2.66 to 3.02 Å and 4 O at 2.66 to 2.92 Å, where O had 2 As at 1.84 Å, 1 Sr at 2.52 Å and 3 O at 2.63 Å, and lies 0.9 Å off the site. Stiff modes rule the phonons' mean energy, so the Huang–Rhys factor is a lower bound. The hole is taken from its band's edge, though by this method it first traps itself in this crystal, by 0.89 eV, which would lower the zero-phonon line by as much. In our tests in GaN, this method's emission peaks were 0.15 to 0.9 eV too low.", "These numbers aren't settled, and are only for information. With the Fermi level at the valence-band top, the formation energy came out at 12.85 eV at a charge of −2 and 18.00 eV at −3. Counted from the valence-band top, the runs put the level (−1/−2) at 5.09 eV and the level (−2/−3) at 5.15 eV.", "Cl₂ and O₂ are taken as no richer than at 1000 K and 1 bar, and all else is at 0 K. With the Fermi level less than 0.99 eV above the valence-band top its energy is below zero, so it would form until it had pushed the Fermi level back. The supercell's shape and volume were held, and the strain around this Cl reaches its images, so the formation energies may be too high or too low.", "Only the nearest neighbours are listed, so longer bonds may be left out. HSE06 often makes so wide a gap too narrow, by a few tenths of an eV or, in the widest, by over 2 eV, so levels may lie further from one edge or both than is given, and one just inside the true gap may be missed. The edges' error also passes into the formation energies of charged states, and of those with a shallow or localised carrier.", "Another form of this crystal is 1 meV per atom lower, so this one may be unstable to a distortion that this supercell can't hold."]}, "run_times": {"this_property": ["Our DFT code, r²SCAN single point (9 atoms, 96 k-points): 3 s on 4 vCPUs (AMD EPYC 9R45).", "Our DFT code, HSE06 single point with band energies (9 atoms, 4×4×4 k-mesh, bands at 5 k-points): 32 s on 16 vCPUs (Intel Xeon).", "Our DFT code, r²SCAN single point with band energies (9 atoms, 6×6×6 k-mesh, bands at 4 k-points): 6 s on 4 vCPUs (Intel Xeon).", "Our DFT code, r²SCAN DFPT Γ-point phonons, permittivity and Born charges with their ground state (9 atoms, 96 k-points, further k-points of its own for the field's response): 12 s on 16 vCPUs (AMD EPYC).", "pydefect, finite-size charge corrections, 21 runs: 2 to 3 s each on 4 vCPUs, summing to 45 s.", "Our DFT code, r²SCAN single point, 6 runs (72 atoms, 1 k-point): from 13 s (charged cell) to 37 s (spin-polarised) on 4 vCPUs (Intel Xeon), summing to 2.2 min.", "Its runs, timed or not, include those on the perfect crystal, and any on an element, but not those behind its hull of competing phases."]}}